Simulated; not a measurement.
{"formula": "MgMnCo2", "space_group": "P4/mmm", "property": "Bader charges", "method": {"name": "r²SCAN, with Bader's analysis of the density", "program": "our DFT code", "known_error": "In our tests on over 100 crystals, our DFT code's and VASP's mean charges of an element differed by 0.01 e in the median, and by about 0.3 e at most, in perchlorates, where our DFT code's match a calculation with all the electrons."}, "notes": ["A Bader charge is not an oxidation state: in a salt it's usually smaller, and in an alloy it also counts how the atoms share the space.", "Our own script averages the atoms' charges, and gives any maximum of the density on a bond between two like atoms of a non-metal or metalloid to those atoms.", "Electrons between the atoms, as in an electride, count as an atom's unless the density has a maximum there.", "The remaining notes are on the crystal's structure and ground state.", "r²SCAN puts the magnetic metals Cr, Fe and Co too low in energy beside many of their compounds, so one that has been made can seem unstable, most of all where that element is among its competing phases.", "r²SCAN can give a metal moments that are too large, or that the real one lacks, and can choose the wrong order."], "caution": "The crystal's structure or ground state is in some doubt; see the notes after the results.", "values": {"mean_charges_e": {"Mg": 1.55, "Mn": 0.37, "Co": -0.96}, "mean_basin_volumes_Å3": {"Mg": 5.4, "Mn": 11.5, "Co": 17.5}}, "structure": {"cell": {"a": 2.937, "c": 6.01}, "sites": [["Mg", "1a", 0, 0, 0], ["Mn", "1b", 0, 0, 0.5], ["Co", "2h", 0.5, 0.5, 0.2783]], "relaxed_in": "r²SCAN", "starting_structure": "a calculated one from the Alexandria database"}, "ground_state": {"method": "r²SCAN", "program": "our DFT code", "energy_above_hull_meV_per_atom": 220, "magnetic_order": "antiferromagnetic", "kind_of_order_is_decided_in_this_method": false}, "notes_on_the_results": {"notes": ["The remaining notes are on the crystal's structure and ground state.", "The magnetic order is undecided, since a start with parallel spins from this structure ends lower.", "Relaxed from the crystal's structure, a start with parallel spins ends as low or lower, so the magnetic order is in doubt.", "In its magnetic order, a distortion strains the crystal by up to 1.2% and shifts atoms by up to 0.08 Å, which is averaged out in the structure that is given."]}, "run_times": {"this_property": ["Our DFT code, r²SCAN single point with Bader charges (16 atoms, 420 k-points, spin-polarised): 31 s on 16 vCPUs (AMD EPYC)."]}}